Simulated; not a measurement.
{"formula": "SrAu8Zn4", "space_group": "I4/mmm", "property": "electric field gradients and quadrupole couplings", "method": {"name": "r²SCAN", "program": "dft", "known_error": "These runs use's own PAW data, which differ from the ground state's."}, "notes": ["The gradients are for atoms at rest. Vzz is the tensor's principal value of largest size. A coupling is the size of eQVzz/h, for the isotope's tabulated quadrupole moment Q (Stone, IAEA, INDC(NDS)-0833, 2021). A site's number counts its element's sites in the structure's order.", "Spin–orbit coupling is left out, which can move the gradients at and beside Au. In our tests it moved some heavy elements' by next to nothing, and Bi's in Bi₂Se₃ by over half."], "caution": "Some of these results are doubtful; see the notes after them.", "structure": {"cell": {"a": 9.247, "c": 5.401}, "sites": [["Sr", "2a", 0, 0, 0], ["Au", "8i", 0.338, 0, 0], ["Au", "8j", 0.2785, 0.5, 0], ["Zn", "8f", 0.25, 0.25, 0.25]], "relaxed_in": "r²SCAN", "starting_structure": "a calculated one from the Alexandria database"}, "values": {"sites": {"Sr": {"Vzz_1e21_V_per_m2": 1.58, "asymmetry": 0.0, "isotope": "87Sr", "quadrupole_coupling_size_MHz": 11.7, "highest_NQR_line_MHz": 1.94}, "Au1": {"Vzz_1e21_V_per_m2": 10.4, "asymmetry": 0.24, "Vzz_axis": "at right angles to c (along its bonds to Au and Sr)", "isotope": "197Au", "quadrupole_coupling_size_MHz": 138, "highest_NQR_line_MHz": 69.6}, "Au2": {"Vzz_1e21_V_per_m2": -8.8, "asymmetry": 0.29, "Vzz_axis": "at right angles to c", "isotope": "197Au", "quadrupole_coupling_size_MHz": 116, "highest_NQR_line_MHz": 59.0}, "Zn": {"Vzz_1e21_V_per_m2": 3.25, "asymmetry": 0.62, "isotope": "67Zn", "quadrupole_coupling_size_MHz": 9.6, "highest_NQR_line_MHz": 2.7}}}, "ground_state": {"method": "r²SCAN", "program": "dft", "energy_above_hull_meV_per_atom": 0, "magnetic_order": "none"}, "notes_on_the_results": {"notes": ["At Au1, a coarser mesh of k-points changes the gradient by 5%.", "At Au2, a coarser mesh of k-points changes the gradient by 7%.", "By Löwdin's projections in the DFT code, Au1's d orbitals hold 9.78 electrons, and dxy + dx²−y² − (dxz + dyz)/2 − dz² is 0.00, with z along the axis of Vzz; Au2's d orbitals hold 9.76 electrons, and dxy + dx²−y² − (dxz + dyz)/2 − dz² is +0.02, with z along the axis of Vzz. These counts move charge from anions to cations, so they compare only between sites with like neighbours, and to about 0.03 electron. A positive imbalance makes Vzz more positive, but uneven p orbitals, which aren't counted, often outweigh it.", "The gradient at Au1 and Au2 is less sure than the known error says. Those of linear gold(I) were 11 to 38% too small, and those of square-planar gold(III) up to 1.9 mm/s off, most of all where the measured one is near zero.", "At Sr and Zn, a coarser mesh of k-points may change the gradient by up to a quarter, or by 0.04 × 10²¹ V/m² where it is small."]}, "run_times": {"this_property": ["r²SCAN single point with electric field gradients (13 atoms, 864 k-points): 69 s on 4 vCPUs (Intel Xeon).", "r²SCAN single point with electric field gradients on a coarser k-mesh as a check (13 atoms, 384 k-points): 63 s on 4 vCPUs (Intel Xeon).", "r²SCAN single point (13 atoms, 384 k-points): 29 s on 4 vCPUs (AMD EPYC).", "Together these used 11 vCPU-minutes."]}}